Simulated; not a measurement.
{"formula": "Ca2AsPO7", "space_group": "Cm", "property": "band gap", "method": {"name": "HSE06, without phonons or spin–orbit coupling, but for the values that name the coupling", "program": "dft"}, "notes": ["Coordinates of k are in the reciprocal axes of the conventional cell."], "values": {"band_gap_eV": 6.22, "gap_type": "indirect", "valence_top_at": "zone-boundary point k = (0, 0, 0.5)", "conduction_bottom_at": "Γ", "least_direct_gap_eV": 6.45, "least_direct_gap_at": "Γ", "band_gap_with_spin_orbit_eV": 6.22}, "structure": {"cell": {"a": 6.946, "b": 9.217, "c": 4.781, "beta": 100.84}, "sites": [["Ca", "4b", 0, 0.1928, 0], ["As", "2a", 0.2847, 0, 0.5874], ["P", "2a", 0.7253, 0, 0.4142], ["O", "2a", 0.148, 0, 0.2635], ["O", "2a", 0.5294, 0, 0.5433], ["O", "2a", 0.8857, 0, 0.6808], ["O", "4b", 0.2276, 0.363, 0.2344], ["O", "4b", 0.2668, 0.1523, 0.7683]], "relaxed_in": "r²SCAN", "starting_structure": "a calculated one from the Open Quantum Materials Database"}, "ground_state": {"method": "r²SCAN", "program": "dft", "energy_above_hull_meV_per_atom": 25, "band_gap_eV": 4.99, "magnetic_order": "none"}, "notes_on_the_results": {"notes": ["Spin–orbit coupling doesn't change the gap in r²SCAN on this structure, and so is taken not to change HSE06's."], "on_the_method": {"known_error": "In our tests on 19 crystals other than halides to which it gave over 6 eV, HSE06 missed the measured gap, mostly an edge of absorption, by 0.65 eV on average, and was usually too narrow."}}, "run_times": {"this_property": ["HSE06 single point with band energies (11 atoms, 36 k-points, bands at 5 k-points): 30 s on 16 vCPUs (AMD EPYC).", "r²SCAN+SOC single point with band energies (11 atoms, 75 k-points, with a search for the band edges over many further k-points): 31 s on 16 vCPUs (AMD EPYC).", "Together these used 16 vCPU-minutes.", "Of these, the runs added for a study of the band edges with spin–orbit coupling (methods run: r²SCAN+SOC) used 8.3 vCPU-minutes.", "A calculation may also rest on runs that weren't added for it."]}}